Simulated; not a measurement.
{"formula": "Nb4SnC2S", "space_group": "P-6m2", "property": "plasma frequency and Fermi velocity", "method": {"name": "r²SCAN", "program": "The DFT code and BoltzTraP2 26.3.1", "known_error": "In our tests on 28 metals, its plasma frequencies missed the measured ones by 13% in the median and were mostly too high, most of all in the magnets Fe and FeSn, at 1.7 and 2.6 times the measured."}, "notes": ["BoltzTraP2 interpolated the bands from 400 irreducible k-points. The sums over the Fermi surface are at 300 K, without spin–orbit coupling. The plasma frequency is Drude's, unscreened. All electrons are taken to have one mean free path λ, which isn't calculated. Correlations that make electrons heavier are left out."], "structure": {"cell": {"a": 3.295, "c": 12.656}, "sites": [["Nb", "2g", 0, 0, 0.3595], ["Nb", "2h", "1/3", "2/3", 0.1841], ["Sn", "1a", 0, 0, 0], ["C", "2i", "2/3", "1/3", 0.2695], ["S", "1d", "1/3", "2/3", 0.5]], "relaxed_in": "r²SCAN", "starting_structure": "a calculated one from the Open Quantum Materials Database"}, "values": {"plasma_frequency_eV": 4.93, "rms_fermi_velocity_1e5_m_per_s": 6.15, "resistivity_times_mean_free_path_1e-16_ohm_m2": 13.4, "lowest_plasma_frequency_eV": 3.35, "highest_plasma_frequency_eV": 5.55, "resistivity_times_mean_free_path_along_best_axis_1e-16_ohm_m2": 10.5, "resistivity_times_mean_free_path_along_worst_axis_1e-16_ohm_m2": 30.6}, "ground_state": {"method": "r²SCAN", "program": "dft", "energy_above_hull_meV_per_atom": 0, "magnetic_order": "none"}, "notes_on_the_results": {"notes": ["The plasma frequency is 5.55 eV in the ab plane and 3.35 along c, with a root mean square of 4.93. On their own k-mesh, these sums have 0.36 states per eV and atom at the Fermi level.", "The resistivity times λ is 10.5 × 10⁻¹⁶ Ω m² in the ab plane and 30.6 along c, with a harmonic mean of 13.4."]}, "run_times": {"this_property": ["r²SCAN single point with band energies, 2 runs (8 atoms, 576 k-points): 19 s (bands at 72 k-points) and 20 s (bands at 176 k-points) on 4 vCPUs (AMD EPYC).", "r²SCAN single point with band energies, 3 runs (8 atoms, 576 k-points): from 11 s (bands at 400 k-points) to 16 s (bands at 320 k-points) on 16 vCPUs (AMD EPYC), summing to 40 s.", "BoltzTraP2, band interpolation and Boltzmann transport, 3 runs (8 atoms, 5 bands): from 6 s (72 irreducible k-points) to 6 s (400 irreducible k-points) on 4 vCPUs (AMD EPYC), summing to 18 s.", "Together these used 14 vCPU-minutes."]}}